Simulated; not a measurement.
{"formula": "Na2UW2O10", "space_group": "P-1", "property": "Seebeck coefficient against doping and temperature", "of": {"carriers": "electrons"}, "method": {"name": "Boltzmann equation at a constant relaxation time, on HSE06's bands with spin–orbit coupling, as our own script fitted them to its levels and r²SCAN's", "program": "The DFT code and BoltzTraP2 26.3.1", "known_error": "In our only tests with gaps over 1 eV in r²SCAN, on three oxides and TiCoSb, whose gaps reach 2.2 eV, it fell short of all 14 measured coefficients, typically by a third. Our checks add no k-points between the lines that a note describes, so a value can occasionally be off by several times what they show, above all where many bands cross near an edge, as in a supercell."}, "notes": ["Each mass is that of one parabolic band with as many electrons and the same conductivity or Seebeck coefficient.", "While one sign of carrier conducts, the coefficient depends on how the relaxation time changes with energy, and not on its length. The second set of values has scattering in proportion to the density of states, which in doped crystals missed measurements by more, nearly always falling short, and sometimes had the wrong sign.", "Doping only moves the Fermi level in the static crystal's bands, which is crude at 10²¹ per cm³. Phonon drag and polarons are left out, and whether the crystal can be so doped or so heated isn't calculated.", "The remaining notes are on the crystal's structure and ground state.", "Where empty 5f levels set the gap, that in r²SCAN can be far narrower than a hybrid functional's, and we haven't tested it against measurement.", "With spin–orbit coupling a gap in r²SCAN is usually too narrow, so it needn't be nearer the real one than the gap without."], "caution": "Some of these results are doubtful; see the notes after them.", "values": {"net_doping_per_cm3": [1e+18, 1e+19, 1e+20, 1e+21], "seebeck_coefficient_microvolt_per_K": {"300 K": [-776, -578, -379, -175], "600 K": [-794, -596, -397, -192], "900 K": [-809, -611, -412, -209]}, "seebeck_coefficient_with_scattering_by_density_of_states_microvolt_per_K": {"300 K": [-768, -569, -371, -168], "600 K": [-790, -592, -393, -188], "900 K": [-806, -608, -409, -206]}, "seebeck_coefficient_by_axis_microvolt_per_K": {"best conducting": {"300 K": [-777, -578, -380, -176], "600 K": [-795, -597, -398, -193], "900 K": [-810, -611, -412, -209]}, "second": {"300 K": [-765, -566, -367, -159], "600 K": [-780, -582, -383, -177], "900 K": [-798, -600, -401, -198]}, "third": {"300 K": [null, null, null, null], "600 K": [null, null, null, null], "900 K": [null, null, null, null]}}, "conductivity_over_relaxation_time_1e18_per_ohm_m_s": {"300 K": [0.0024, 0.024, 0.24, 2.2], "600 K": [0.0015, 0.015, 0.15, 1.4], "900 K": [0.001, 0.01, 0.1, 0.95]}, "conductivity_over_relaxation_time_by_axis_1e18_per_ohm_m_s": {"best conducting": {"300 K": [0.0069, 0.068, 0.68, 6.4], "600 K": [0.0043, 0.043, 0.43, 3.9], "900 K": [0.003, 0.03, 0.3, 2.7]}, "second": {"300 K": [0.0003, 0.003, 0.03, 0.27], "600 K": [0.00017, 0.0017, 0.016, 0.15], "900 K": [0.00011, 0.0011, 0.011, 0.098]}, "third": {"300 K": [null, null, null, null], "600 K": [null, null, null, null], "900 K": [null, null, null, null]}}, "fermi_level_above_the_conduction_band_bottom_eV": {"300 K": [-0.19, -0.13, -0.07, 0.0], "600 K": [-0.42, -0.3, -0.18, -0.05], "900 K": [-0.65, -0.48, -0.3, -0.11]}, "conductivity_mass_in_electron_masses": {"300 K": [12, 12, 12, 13], "600 K": [19, 19, 19, 21], "900 K": [27, 27, 27, 30]}, "seebeck_mass_in_electron_masses": {"300 K": [8.9, 8.9, 8.8, 7.7], "600 K": [5.1, 5.1, 5.1, 4.5], "900 K": [3.8, 3.8, 3.8, 3.5]}, "highest_power_factor_over_relaxation_time_1e10_W_per_m_K2_s": {"300 K": 6.9, "600 K": 5.0, "900 K": 4.1}, "doping_at_that_power_factor_per_cm3": {"300 K": 8e+20, "600 K": 9e+20, "900 K": 1e+21}, "seebeck_coefficient_at_that_power_factor_microvolt_per_K": {"300 K": -196, "600 K": -203, "900 K": -209}, "gap_of_these_bands_eV": 3.83}, "structure": {"cell": {"a": 6.654, "b": 7.554, "c": 8.495, "alpha": 89.95, "beta": 86.31, "gamma": 73.35}, "sites": [["Na", "2i", 0.0888, 0.1058, 0.2991], ["Na", "2i", 0.1029, 0.5944, 0.3038], ["U", "2i", 0.4944, 0.2506, 0.52], ["W", "2i", 0.3322, 0.0449, 0.8639], ["W", "2i", 0.3348, 0.5427, 0.8629], ["O", "2i", 0.0716, 0.1237, 0.8169], ["O", "2i", 0.0762, 0.593, 0.811], ["O", "2i", 0.2094, 0.322, 0.4994], ["O", "2i", 0.2187, 0.8222, 0.467], ["O", "2i", 0.3241, 0.0686, 0.0746], ["O", "2i", 0.3249, 0.5186, 0.0732], ["O", "2i", 0.3437, 0.7904, 0.8597], ["O", "2i", 0.4028, 0.2746, 0.8152], ["O", "2i", 0.4845, 0.9848, 0.6505], ["O", "2i", 0.4895, 0.5219, 0.6504]], "relaxed_in": "r²SCAN", "starting_structure": "a measured one from the Crystallography Open Database"}, "ground_state": {"method": "r²SCAN", "program": "dft", "energy_above_hull_meV_per_atom": 0, "magnetic_order": "none"}, "notes_on_the_results": {"notes": ["Those differ slightly, which adds to the error of any difference between the runs, and can by itself fail a check.", "The electrons are so heavy that they may hop rather than move in bands, which the calculation assumes.", "The bands are r²SCAN's, corrected by a fit to HSE06's own levels at 37 k-points. Near the edges the fit misses a point that is left out of it by about 7 meV, on average.", "The bands have a gap of 3.83 eV, against a gap of 2.07 eV in r²SCAN with spin–orbit coupling. HSE06 places f bands only roughly, so these results would be unreliable if the narrow f bands of U lay near a band edge, which this calculation doesn't tell.", "Within 0.3 eV of their bottom, the conduction bands have minima at the zone-boundary point k = (0.5, 0, 0.5) (one valley), at Γ (one valley, 0.03 eV higher), at the zone-boundary point k = (0, 0.5, −0.5) (one valley, 0.21 eV higher) and at the zone-boundary point k = (0, 0.5, 0) (one valley, 0.24 eV higher). Here k is in the reciprocal axes of the conventional cell. Valleys with a barrier of under 15 meV between them count as one. Where two bands cross, the interpolation can make the crossing look like a valley.", "The electrons are so heavy that their band is probably the f band of U, so these values are unreliable.", "The sums count the calculated bands' states within 1.2 eV of the band edges, with BoltzTraP2's limit on the Fermi function's argument (fd._FD_XMAX) set to 60. For the second set, our script finds the mean squared velocity at each energy in bins of 0.005 meV, on up to eight randomly shifted k-meshes.", "BoltzTraP2 interpolated the bands from 242 k-points that symmetry leaves distinct, and misses further points near the edges by about 1 meV. The crystal's lattice planes lie up to 8.5 Å apart, so each k-point near a band edge was put on a line of 16 across the zone, at right angles to those planes. As a check, the sums were repeated with lines of half as many, and with a Fourier series that is smoother from one line to the next, each time with other random shifts. That changes the given tables of Seebeck coefficients and conductivities by 1% or less, with a coefficient's size taken as at least 86 μV/K and at most 500. The values along an axis are null wherever it conducts under 2% as well as the best, since the fit's errors of a few meV can exceed the bands' own dispersion along it.", "The values without an axis are for grains of all orientations side by side. In so low a symmetry the axes are the conductivity's principal ones, which are found anew at each doping and temperature. It can conduct under 5% as well along the second and along the third as it does at best, so the coefficient there is of little use.", "The highest power factor is sought among the dopings of 10¹⁷ to 10²¹ per cm³ that give the coefficient the carriers' own sign, and leave the Fermi level within 0.5 eV of the gap. At 900 K it is still rising at one of those limits."]}, "run_times": {"this_property": ["r²SCAN+SOC single point with band energies, 4 runs (30 atoms, 24 k-points): from 15 s (bands at 8 k-points) to 2.1 min (bands at 61 k-points) on 16 vCPUs, summing to 3.7 min.", "Gaussian-process model of a hybrid's correction to the bands, 3 runs: 1 to 3 s each on 4 vCPUs (AMD EPYC), summing to 6 s.", "HSE06+SOC single point with band energies, 5 runs (30 atoms, 12 k-points, bands at 6 k-points, light settings): 7.9 to 13 min each on 32 vCPUs (Intel Xeon), summing to 51 min.", "r²SCAN+SOC single point with band energies, 3 runs (30 atoms, 24 k-points): from 9.5 min (bands at 62 k-points) to 14 min (bands at 63 k-points) on 16 vCPUs (Intel Xeon), summing to 38 min.", "BoltzTraP2, band interpolation and Boltzmann transport, 3 runs (30 atoms, 24 bands): from 23 s (122 irreducible k-points) to 34 s (242 irreducible k-points) on 4 vCPUs (AMD EPYC), summing to 89 s.", "BoltzTraP2, band interpolation and search for valleys (30 atoms, 24 bands, 61 irreducible k-points): 4 s on 4 vCPUs (AMD EPYC).", "Together these used 38 vCPU-hours."]}}